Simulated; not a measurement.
{"formula": "Co2Rh5Pt2", "space_group": "C2/m", "property": "electric field gradients and quadrupole couplings", "method": {"name": "r²SCAN", "program": "dft", "known_error": "These runs use the DFT code's usual PAW data, as the ground state did."}, "notes": ["The gradients are for atoms at rest. Vzz is the tensor's principal value of largest size. A coupling is the size of eQVzz/h, for the isotope's tabulated quadrupole moment Q (Stone, IAEA, INDC(NDS)-0833, 2021). A site's number counts its element's sites in the structure's order.", "Spin–orbit coupling is left out, which can move the gradients at and beside Pt. In our tests it moved some heavy elements' by next to nothing, and Bi's in Bi₂Se₃ by over half.", "We haven't compared a gradient at Pt with measurement, so the known error doesn't cover it.", "The gradients are those of the magnetic state, whose order, uneven filling of the orbitals or slight distortion can give a site a gradient or an asymmetry that the structure's symmetry forbids. Where it makes a site's atoms differ, the largest is given. An NQR line leaves out the hyperfine field of that order, which would split it.", "The remaining notes are on the crystal's structure and ground state.", "r²SCAN puts the magnetic metals Cr, Fe and Co too low in energy beside many of their compounds, so one that has been made can seem unstable, most of all where that element is among its competing phases.", "r²SCAN can give a metal moments that are too large, or that the real one lacks, and can choose the wrong order."], "caution": "Some of these results are doubtful; see the notes after them.", "values": {"sites": {"Co": {"Vzz_1e21_V_per_m2": 4.42, "asymmetry": 0.46, "isotope": "59Co", "quadrupole_coupling_size_MHz": 44.9, "highest_NQR_line_MHz": 9.41}, "Rh1": {"Vzz_1e21_V_per_m2": 1.73, "asymmetry": 0.73}, "Rh2": {"Vzz_1e21_V_per_m2": 1.23, "asymmetry": 0.5}, "Rh3": {"Vzz_1e21_V_per_m2": 0.85, "asymmetry": 0.98}, "Pt": {"Vzz_1e21_V_per_m2": -2.81, "asymmetry": 0.02, "Vzz_axis": "along its bonds to Pt and Rh"}}}, "structure": {"cell": {"a": 11.292, "b": 3.808, "c": 6.035, "beta": 108.29}, "sites": [["Co", "4i", 0.4436, 0, 0.6672], ["Rh", "2a", 0, 0, 0], ["Rh", "4i", 0.2187, 0, 0.3322], ["Rh", "4i", 0.3365, 0, 0.995], ["Pt", "4i", 0.109, 0, 0.6659]], "relaxed_in": "r²SCAN", "starting_structure": "a calculated one from the Alexandria database"}, "ground_state": {"method": "r²SCAN", "program": "dft", "energy_above_hull_meV_per_atom": 37, "magnetic_order": "ferromagnetic"}, "notes_on_the_results": {"notes": ["By Löwdin's projections in the DFT code, Pt's d orbitals hold 8.93 electrons, and dxy + dx²−y² − (dxz + dyz)/2 − dz² is +0.03, with z along the axis of Vzz. These counts move charge from anions to cations, so they compare only between sites with like neighbours, and to about 0.03 electron. A positive imbalance makes Vzz more positive, but uneven p orbitals, which aren't counted, often outweigh it.", "The gradient at Pt is what is left of large parts that cancel.", "At Co, Rh1, Rh2 and Rh3, a coarser mesh of k-points may change the gradient by up to a quarter, or by 0.04 × 10²¹ V/m² where it is small.", "Where the asymmetry is near 1, Vzz's sign and axis say little."]}, "run_times": {"this_property": ["r²SCAN single point with electric field gradients (9 atoms, 3,402 k-points, spin-polarised): 6.1 min on 16 vCPUs (Intel Xeon).", "r²SCAN single point with electric field gradients on a coarser k-mesh as a check (9 atoms, 1,617 k-points, spin-polarised): 1.8 min on 16 vCPUs (Intel Xeon).", "r²SCAN single point (9 atoms, 784 k-points, spin-polarised): 75 s on 16 vCPUs (AMD EPYC).", "Together these used 2.4 vCPU-hours."]}}